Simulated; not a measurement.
{"formula": "Mg8Pd", "space_group": "I4/mmm", "property": "optical response and colour of a metal", "method": {"name": "r²SCAN", "program": "dft", "known_error": "In our tests on 21 metals, its reflectance near 633 nm missed the measured one by 4 percentage points in the median, but by 19 to 28 in copper, TiN and AuAl₂, and in an earlier test by 38 in VN."}, "notes": ["The spectrum is that of independent particles, without local fields or spin–orbit coupling. The free electrons' damping isn't calculated, but taken as 0.1 eV. The transitions between bands are smeared by 0.1 eV, and their lifetimes, which would smooth peaks and dips, are left out.", "A reflectance is a flat surface's at normal incidence, and the colour is that of its mirror reflection in daylight. They and ε are means over polarisations. The film is free-standing and has that mean ε, and the sunlight is AM1.5G. The sphere is far smaller than the wavelength, and a value for a range is a mean over photon energy.", "The lowest plasmon is taken as the first energy at which ε₁ rises through zero with an ε₂ under 2, or under 5 if that zero is sharp. The strongest peak of energy loss can lie far higher. Over 8 eV ε₁ often grazes zero, so the plasmon can be many eV wide, and another zero could have counted. Its energy hasn't been tested against measurement."], "caution": "The crystal's structure or ground state is in some doubt; see the notes after the results.", "values": {"unscreened_plasma_energy_of_free_electrons_eV": 5.95, "least_unscreened_plasma_energy_over_polarisations_eV": 5.78, "polarisation_of_plasmon_and_onset": "none, as they are those of the mean ε", "lowest_plasmon_eV": 10.91, "interband_onset_eV": null, "reflectance_percent": {"450 nm": 85, "550 nm": 85, "633 nm": 84, "650 nm": 84}, "permittivity_at_633_nm": {"ε1": -31, "ε2": 19}, "interband_ε2": {"0.5 eV": 75, "0.75 eV": 39, "1 eV": 57, "1.25 eV": 63, "1.5 eV": 48, "2 eV": 17, "3 eV": 4.2, "5 eV": 1.3}, "plasmonic_quality_−ε1/ε2_at_633_nm": 1.6, "colour_CIELAB": {"L*": 94, "a*": -1, "b*": 0, "C*": 1}, "sunlight_absorbed_by_an_opaque_piece_percent": 19, "daylight_through_a_10_nm_film_percent": 20, "width_of_hyperbolic_range_eV": 0.0, "absorption_of_a_small_sphere_in_water_um2_per_um3": {"400 to 700 nm": 7.7, "700 to 1350 nm": 2.1}, "mean_interband_ε2_from_800_to_2500_nm": 54}, "structure": {"cell": {"a": 10.309, "c": 3.485}, "sites": [["Mg", "8h", 0.3483, 0.3483, 0], ["Mg", "8i", 0.3328, 0, 0], ["Pd", "2a", 0, 0, 0]], "relaxed_in": "r²SCAN", "starting_structure": "a calculated one from the Alexandria database"}, "ground_state": {"method": "r²SCAN", "program": "dft", "energy_above_hull_meV_per_atom": 47, "magnetic_order": "none"}, "notes_on_the_results": {"notes": ["The free electrons' plasma energy is 5.95 eV (6.0 across c and 5.8 along c). With the transitions between bands, the lowest plasmon lies at 10.91 eV, where the mean ε₁ rises through zero and ε₂, with the free electrons' part, is 0.32.", "Up to 8 eV, the mean ε₂ of the transitions between bands has a local peak of 64 at 1.2 eV. It is already over 1 at 0.3 eV, the lowest energy that is looked at, so no onset is given. A clear window, in which it stays under 1 just above the plasmon, is looked for only where the plasmon lies under 5 eV.", "The absorption of a small sphere of it in water has no strong, clear peak between 0.5 and 5 eV, but rises to 378 μm² per μm³ by 5 eV. The sphere's plasmon needs ε₁ near −3.5 and a small ε₂.", "The remaining notes are on the crystal's structure and ground state.", "The crystal's relaxation moved far from the starting structure."]}, "run_times": {"this_property": ["r²SCAN single point with independent-particle optics (9 atoms, 375 k-points, 109 bands, k·p interpolation between the k-points): 63 s on 4 vCPUs (AMD EPYC)."]}}